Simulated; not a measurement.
{"formula": "C18H8O2S2", "space_group": "P2_1/c", "property": "refractive index and optical absorption", "method": {"name": "r²SCAN+rVV10 by independent particles, moved to HSE06's gap, without excitons, local fields, phonons or spin–orbit coupling", "program": "dft", "known_error": "In our tests on three crystals of molecules or rare-gas atoms the refractive index was 6 to 9% too high, partly because their relaxed cells are denser than the measured ones."}, "notes": ["Local fields, which are strong in a molecule or a molecular ion, would lower the index most along its bonds, and can halve the birefringence, though they hardly changed a carbonate's.", "The onsets rest on HSE06's gap, which is too narrow in such crystals, and leave out excitons, which lower a real edge and so take back much of that error, or reverse it. In our two tests, that gap lay 0.3 and 0.4 eV above the measured edge of absorption.", "Coordinates of k are in the reciprocal axes of the conventional cell."], "caution": "The crystal's structure or ground state is in some doubt; see the notes after the results.", "structure": {"cell": {"a": 6.242, "b": 5.319, "c": 18.718, "beta": 97.91}, "sites": [["C", "4e", 0.0353, 0.0563, 0.1167], ["C", "4e", 0.0452, 0.1754, 0.8566], ["C", "4e", 0.0893, 0.686, 0.4402], ["C", "4e", 0.1008, 0.7192, 0.1979], ["C", "4e", 0.2387, 0.1193, 0.152], ["C", "4e", 0.2505, 0.2648, 0.8869], ["C", "4e", 0.2886, 0.594, 0.4691], ["C", "4e", 0.3709, 0.1334, 0.9416], ["C", "4e", 0.4131, 0.7318, 0.5295], ["H", "4e", 0.0266, 0.6441, 0.9616], ["H", "4e", 0.0862, 0.5468, 0.2273], ["H", "4e", 0.3161, 0.0635, 0.3676], ["H", "4e", 0.3363, 0.2207, 0.6414], ["O", "4e", 0.3389, 0.5794, 0.0553], ["S", "4e", 0.3255, 0.6, 0.7149]], "relaxed_in": "r²SCAN+rVV10", "starting_structure": "a measured one from the Crystallography Open Database"}, "values": {"refractive_index_at_long_wavelengths": 2.22, "electronic_permittivity": 4.94, "refractive_index_at_589_nm": 2.68, "refractive_index_at_589_nm_by_polarisation": {"at 29° from c": 1.96, "along b": 2.29, "at 37° from a": 3.52}, "birefringence_at_long_wavelengths": 0.906, "birefringence_at_589_nm": 1.556, "abbe_number": null, "onset_of_direct_absorption_at_1_per_μm_eV": 2.22, "onset_above_band_gap_eV": 0.38, "onset_of_direct_absorption_at_10_per_μm_eV": 2.27, "direct_absorption_at_589_nm_per_μm": 0, "efficiency_of_an_ideal_solar_cell_0.5_μm_thick_by_direct_absorption_percent": 14.8}, "ground_state": {"method": "r²SCAN+rVV10", "program": "dft", "energy_above_hull_meV_per_atom": 233, "magnetic_order": "none"}, "notes_on_the_results": {"notes": ["Every transition is moved up by 0.55 eV, which makes the least direct gap 2.15 eV, as in HSE06. The band gap in HSE06 is 1.83 eV, and without phonons nothing is absorbed between the two.", "The transition across r²SCAN+rVV10's least direct gap, at a point near k = (0.5, 0.45, 0), is weak: its Kane energy 2|p|²/m is 0.01 eV, as a mean over polarisations. That is summed over the 2 transitions within about 0.03 eV of the lowest. The first transition at that point whose mean Kane energy is 1 eV or more lies 0.66 eV higher.", "Some polarisation reaches 1 per μm at 2.21 eV, and at 2.45 eV all of them do, a spread of 0.25 eV. The first polarisation lies at 39° from a and the last at 19° from c, 78° apart.", "Up to 9 eV, the mean ε₂, smoothed by 0.1 eV, has 5 peaks, of which the lowest in energy and the most prominent are 4.6 at 3.2 eV, 7.7 at 3.8 eV, 2.5 at 5.2 eV and 2.2 at 7.0 eV.", "The mean index rises by 0.2479 from 656 to 486 nm, for an Abbe number of 6.8, which doesn't count, since the crystal absorbs at or near those wavelengths.", "Sunlight (AM1.5G) offers 18.7 mA/cm² above the band gap of 1.83 eV, of which a film 500 nm thick on a mirror, with no reflection at its front, absorbs 10.6 by direct transitions. With only the radiative loss of a perfect absorber with that gap, a film's efficiency would be 14.8%. With so indirect a gap a real film also absorbs with a phonon's help, as silicon does, and could be far more efficient.", "The remaining notes are on the crystal's structure and ground state.", "In our tests on crystals of molecules, so narrow a gap in r²SCAN+rVV10 was typically 25 to 40% narrower than HSE06's, which may itself be too narrow."]}, "run_times": {"this_property": ["HSE06 single point with band energies (60 atoms, 30 k-points, bands at 8 k-points): 33 s on 32 vCPUs (AMD EPYC).", "r²SCAN+rVV10 single point with independent-particle optics (60 atoms, 32 k-points, 16-point k-mesh for the optics, 251 bands, k·p interpolation between the k-points): 24 s on 16 vCPUs (AMD EPYC).", "r²SCAN+rVV10 single point with independent-particle optics (60 atoms, 32 k-points, 1 k-point for the optics, 78 empty bands): 22 s on 16 vCPUs (AMD EPYC).", "Together these used 30 vCPU-minutes."]}}